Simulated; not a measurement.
{"formula": "LaAu2InSn", "space_group": "P4/nmm", "property": "electric field gradients and quadrupole couplings", "method": {"name": "r²SCAN", "program": "dft", "known_error": "In our tests on 74 crystals, 83 quadrupole couplings of various elements lay typically 10% from the measured ones, and within 25% four times in five, though small ones can be far off."}, "notes": ["The gradients are for atoms at rest. Vzz is the tensor's principal value of largest size. A coupling is the size of eQVzz/h, for the isotope's tabulated quadrupole moment Q (Stone, IAEA, INDC(NDS)-0833, 2021). A site's number counts its element's sites in the structure's order. The gradients are calculated with harder PAW data than usual, which can change the gradients at elements other than Au by about a tenth.", "Spin–orbit coupling is left out, which can move the gradients at and beside Au, In and Sn. In our tests it moved some heavy elements' by next to nothing, and Bi's in Bi₂Se₃ by over half."], "caution": "Some of these results are doubtful; see the notes after them.", "structure": {"origin_choice": 2, "cell": {"a": 4.612, "c": 11.358}, "sites": [["La", "2c", 0.25, 0.25, 0.2366], ["Au", "2a", 0.75, 0.25, 0], ["Au", "2c", 0.25, 0.25, 0.6357], ["In", "2b", 0.75, 0.25, 0.5], ["Sn", "2c", 0.25, 0.25, 0.8676]], "relaxed_in": "r²SCAN", "starting_structure": "a guess, made by putting other elements into a known structure and scaling its cell"}, "values": {"sites": {"La": {"Vzz_1e21_V_per_m2": 4.86, "asymmetry": 0.0, "isotope": "139La", "quadrupole_coupling_size_MHz": 24.2, "highest_NQR_line_MHz": 5.18}, "In": {"Vzz_1e21_V_per_m2": -5.31, "asymmetry": 0.0, "isotope": "115In", "quadrupole_coupling_size_MHz": 99.0, "highest_NQR_line_MHz": 16.5}, "Sn": {"Vzz_1e21_V_per_m2": 3.28, "asymmetry": 0.0}}}, "ground_state": {"method": "r²SCAN", "program": "dft", "energy_above_hull_meV_per_atom": 0, "magnetic_order": "none"}, "notes_on_the_results": {"notes": ["At Au2, a coarser mesh of k-points changes the gradient by 24%.", "By Löwdin's projections, Au1's d orbitals hold 9.65 electrons, and dxy + dx²−y² − (dxz + dyz)/2 − dz² is +0.03, with z along the axis of Vzz; Au2's d orbitals hold 9.60 electrons, and dxy + dx²−y² − (dxz + dyz)/2 − dz² is +0.01, with z along the axis of Vzz. These counts move charge from anions to cations, so they compare only between sites with like neighbours, and to about 0.03 electron. A positive imbalance makes Vzz more positive, but uneven p orbitals, which aren't counted, often outweigh it.", "At La, In and Sn, a coarser mesh of k-points may change the gradient by up to a quarter, or by 0.04 × 10²¹ V/m² where it is small."]}, "run_times": {"this_property": ["r²SCAN single point with electric field gradients, 2 runs (10 atoms, 800 eV cutoff): 30 s (768 k-points) and 57 s (1,620 k-points) on 16 vCPUs (AMD EPYC).", "r²SCAN single point (10 atoms, 384 k-points): 47 s on 4 vCPUs (Intel Xeon).", "Together these used 26 vCPU-minutes."]}}